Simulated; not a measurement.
{"formula": "Ba2YGaTe5", "space_group": "Cmc2_1", "property": "relaxed structure and ground state", "method": {"name": "PBE", "program": "dft", "in_general": "The crystal is relaxed with density functional theory in a plane-wave PAW code, using PBE, a GGA functional, with spin. DFT starts from a learned potential's guess (PET-MAD or PET-OMat) where that lies near the starting structure, and from the starting structure too where the guess goes far. A few collinear magnetic orders are tried wherever a moment survives, and the relaxation keeps the starting symmetry unless such an order lowers it. All this is at 0 K, for perfectly ordered crystals, without zero-point energy, spin–orbit coupling, a Hubbard U or long-range dispersion forces.", "caveats": ["Spin–orbit coupling, which is left out, may narrow or close this gap. In our tests on 257 tellurides, pooled over methods from PBE and r²SCAN to hybrids and G₀W₀, it took 0.2 eV off the gap in the median, and up to 0.6."]}, "values": {"volume_Å3_per_atom": 36.51, "density_g_per_cm3": 5.41, "formation_energy_eV_per_atom": -1.323, "band_gap_eV": 0.47, "least_direct_gap_eV": 0.47, "magnetic_order": "none"}, "structure": {"cell": {"a": 4.5, "b": 20.562, "c": 14.208}, "sites": [["Ba", "4a", 0, 0.1219, 0], ["Ba", "4a", 0, 0.1258, 0.3632], ["Y", "4a", 0, 0.2056, 0.6621], ["Ga", "4a", 0, 0.4382, 0.2564], ["Te", "4a", 0, 0.0483, 0.6468], ["Te", "4a", 0, 0.2953, 0.0167], ["Te", "4a", 0, 0.3123, 0.3159], ["Te", "4a", 0, 0.3513, 0.6802], ["Te", "4a", 0, 0.5001, 0.917]], "relaxed_in": "PBE", "starting_structure": "a measured one from the Crystallography Open Database", "before_relaxation": {"space_group": "Cmc2_1", "cell": {"a": 4.441, "b": 20.035, "c": 14.053}, "sites": [["Ba", "4a", 0, 0.1209, 0], ["Ba", "4a", 0, 0.1275, 0.3618], ["Y", "4a", 0, 0.2049, 0.6622], ["Ga", "4a", 0, 0.4413, 0.2583], ["Te", "4a", 0, 0.0449, 0.6501], ["Te", "4a", 0, 0.296, 0.0171], ["Te", "4a", 0, 0.3128, 0.3164], ["Te", "4a", 0, 0.3527, 0.6797], ["Te", "4a", 0, 0.4982, 0.919]]}}, "measured": ["Measured at 153 K: a = 4.441 Å, b = 20.035 Å and c = 14.053 Å (Yin et al., Inorganic Chemistry, 2012; COD 4330899). The relaxed volume is 5.1% larger. In the measured cell, the relaxed fractional coordinates put every atom within 0.08 Å of its measured place."], "notes_on_the_results": {"notes": ["Relaxed Ba₂YGaTe₅: space group Cmc2_1, 18 atoms in the primitive cell, 36.51 Å³ per atom, 5.41 g/cm³", "Neighbours: Ba1 and Ba2 have 8 Te at 3.45 to 4.33 Å [more Te from 4.72 Å]. Y has 6 Te at 3.01 to 3.24 Å [YTe₆ octahedron, angles 86 to 95°]. Ga has 4 Te (1 at 2.61, 1 at 2.72 and 2 at 2.75 Å) [GaTe₄ tetrahedron, angles 101 to 116°]. Te1 has 2 Ga at 2.75 Å (110° apart), 1 Y at 3.24 Å and 2 Ba at 4.07 and 4.33 Å. Te2 has 2 Y at 3.05 Å (95° apart) and 3 Ba (2 at 3.53 and 1 at 3.57 Å). Te3 has 1 Ga at 2.72 Å, 2 Y at 3.16 Å and 3 Ba (2 at 3.71 and 1 at 3.89 Å). Te4 has 1 Y at 3.01 Å and 4 Ba (2 at 3.45 and 2 at 3.47 Å). Te5 has 1 Ga at 2.61 Å and 4 Ba (2 at 3.51 and 2 at 3.57 Å). The shortest Y–Ga distance is 3.95 Å.", "Formation energy: −1.323 eV per atom, from bcc Ba (space group Im-3m), hcp Y (space group P6_3/mmc), α-Ga (space group Cmce) and trigonal Te (space group P3_121).", "Magnetism: no moments survive from a start with parallel spins.", "Band gap (PBE): 0.47 eV, direct, at Γ. Spin–orbit coupling, which is left out, may narrow or close this gap. In our tests on 257 tellurides, pooled over methods from PBE and r²SCAN to hybrids and G₀W₀, it took 0.2 eV off the gap in the median, and up to 0.6."]}, "run_times": {"this_calculation": ["PBE single point, 2 runs (18 atoms): 76 s (20 k-points, spin-polarised) and 1.9 min (80 k-points) on 4 vCPUs (Intel Xeon).", "PBE relaxation, 2 runs (18 atoms): 15 s (81 k-points, 2 steps) and 57 s (40 k-points, 10 steps) on 16 vCPUs.", "PBE single point with band energies (18 atoms, 40 k-points, bands at 66 k-points): 31 s on 16 vCPUs (AMD EPYC).", "PBE single point with band energies (18 atoms, 40 k-points, bands at 16 k-points): 96 s on 4 vCPUs (Intel Xeon).", "Together these used 46 vCPU-minutes."]}}